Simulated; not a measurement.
{"formula": "Cr2TeSe2", "space_group": "Immm", "property": "relaxed structure and formation energy", "method": {"name": "r²SCAN", "program": "dft", "known_error": "On magnetic metals in our tests, it missed measured formation enthalpies by 0.08 eV per atom and volumes by 2% on average. Its competing phases and elements may have used any of our builds. Put on one zero, their energies agreed within 0.13 meV per atom in nine of ten, but about one magnetic run in fifty ended in another state."}, "notes": ["A learned potential took the relaxation's first steps, and DFT finished it. No distortion of lower symmetry was looked for, except any that an order of spins or orbitals brings, so the crystal may be unstable against one.", "The values with spin–orbit coupling rest on a further run, with no atom moved and the spins started along c. All the others leave it out.", "The hull is built from a list of measured and predicted phases of these elements, in the same method. Most of those were relaxed by a learned potential and then loosely by DFT, which in a few left the potential's cell as it was.", "In our tests the cohesive energies of 22 transition metals missed by 0.4 eV per atom on average, and a compound carries its elements' errors in proportion.", "The states at the Fermi level are averaged over about 0.1 eV.", "Our list of phases has no other structure of this formula, so none was compared.", "Without a U, r²SCAN can turn an insulating sulfide or selenide with moments into a metal, as r²SCAN did GaV₄S₈ in our tests, though most such metals had no gap in HSE06 either.", "r²SCAN can give a metal moments that are too large, or that the real one lacks, and can choose the wrong order.", "r²SCAN's large moments on Cr made several metals' volumes over 5% too large in our tests."], "values": {"formation_energy_eV_per_atom": -0.595, "energy_above_hull_meV_per_atom": 114, "cohesive_energy_eV_per_atom": 3.46, "band_gap_eV": 0.0, "states_at_fermi_level_per_eV_per_atom": 0.3, "unenhanced_sommerfeld_coefficient_mJ_per_K2_per_mol_of_atoms": 0.71, "density_g_per_cm3": 5.59, "volume_Å3_per_atom": 23.15, "magnetic_order": "ferromagnetic", "kind_of_order_is_decided_in_this_method": true, "net_moment_μB_per_formula_unit": 6.0, "formation_energy_with_spin_orbit_eV_per_atom": -0.593, "band_gap_with_spin_orbit_eV": 0.0, "states_at_fermi_level_with_spin_orbit_per_eV_per_atom": 0.32, "dimensions_of_bonding": 3, "is_polar": false, "nearest_neighbours_Å": {"Cr–Se": 2.54, "Cr–Te": 2.75}, "neighbours": {"Cr": "4 Se (2 at 2.54 and 2 at 2.55 Å) and 2 Te at 2.75 Å [CrSe₄Te₂ octahedron, angles 84 to 97°]", "Te": "4 Cr at 2.75 Å", "Se": "4 Cr (2 at 2.54 and 2 at 2.55 Å)"}, "shortest_distances_of_other_pairs_Å": {"Cr–Cr": 3.76}, "lowest_mixture_of_other_formulas": [{"formula": "Cr2Se3", "space_group": "R-3", "share_of_atoms": 0.667, "formation_energy_eV_per_atom": -0.834, "structure_is_from": "the Materials Project"}, {"formula": "Cr2Te3", "space_group": "P-31c", "share_of_atoms": 0.333, "formation_energy_eV_per_atom": -0.459, "structure_is_from": "the Materials Project"}], "energy_above_that_mixture_meV_per_atom": 114}, "structure": {"cell": {"a": 3.759, "b": 5.042, "c": 12.216}, "sites": [["Cr", "4i", 0, 0, 0.1638], ["Te", "2b", 0, 0.5, 0.5], ["Se", "4j", 0.5, 0, 0.3033]], "relaxed_in": "r²SCAN", "before_relaxation": {"source": "a calculated one from the Alexandria database", "space_group": "Immm", "cell": {"a": 3.748, "b": 5.047, "c": 12.285}, "sites": [["Cr", "4i", 0, 0, 0.163], ["Te", "2b", 0, 0.5, 0.5], ["Se", "4j", 0.5, 0, 0.3022]]}}, "notes_on_the_results": {"notes": ["Through its 2 Te and 4 Se, Cr shares edges with 7 Cr, and corners with 4 Cr (Cr–Se/Te–Cr 162 to 180°).", "The formation energy is relative to antiferromagnetic bcc Cr, trigonal Te and trigonal Se."]}, "run_times": {"relaxation_and_ground_state": ["The learned potential PET-OMat, first guess at the structure, which DFT may not use (5 atoms): 7 s on 4 vCPUs (Intel Xeon).", "r²SCAN single point, 11 runs (spin-polarised): from 8 s (5 atoms, 72 k-points) to 29 s (5 atoms, 784 k-points) on 4 vCPUs (AMD EPYC), summing to 3.0 min.", "r²SCAN single point, 8 runs (spin-polarised): from 6 s (10 atoms, 200 k-points, light settings) to 20 s (20 atoms, 108 k-points, light settings) on 16 vCPUs (AMD EPYC), summing to 93 s.", "r²SCAN relaxation, 2 runs (spin-polarised, 5 steps): 12 s (5 atoms, 320 k-points) and 28 s (10 atoms, 160 k-points) on 16 vCPUs (AMD EPYC).", "r²SCAN single point with band energies (5 atoms, 784 k-points, bands at 306 k-points, spin-polarised): 19 s on 16 vCPUs (AMD EPYC).", "r²SCAN single point with band energies, 2 runs (5 atoms, 784 k-points, spin-polarised): 24 s (bands at 15 k-points) and 34 s (bands at 10 k-points) on 4 vCPUs (AMD EPYC).", "r²SCAN single point with density of states (5 atoms, 243 k-points, 1,944-point k-mesh for the density of states, spin-polarised): 11 s on 16 vCPUs (AMD EPYC).", "r²SCAN+SOC single point with density of states (5 atoms, 243 k-points, 1,944-point k-mesh for the density of states): 28 s on 16 vCPUs (AMD EPYC).", "Together these used 67 vCPU-minutes."]}}